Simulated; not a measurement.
{"formula": "Ho3Pt2Ga9", "space_group": "Immm", "property": "plasma frequency and Fermi velocity", "method": {"name": "r²SCAN", "program": "Our DFT code and BoltzTraP2 26.3.1", "known_error": "In our tests on 28 metals, its plasma frequencies missed the measured ones by 13% in the median and were mostly too high, most of all in the magnets Fe and FeSn, at 1.7 and 2.6 times the measured."}, "notes": ["BoltzTraP2 interpolated the bands from 372 irreducible k-points. The sums over the Fermi surface are at 300 K, without spin–orbit coupling. The plasma frequency is Drude's, unscreened. All electrons are taken to have one mean free path λ, which isn't calculated. Correlations that make electrons heavier are left out.", "The remaining notes are on the crystal's structure and ground state.", "Ho is calculated as trivalent, with its 4f electrons held in the core, so their moment and levels are left out. Its PAW file is pslibrary's, regenerated with an added f projector that was set by agreement with VASP.", "The ground state's values with spin–orbit coupling are our DFT code's without it, plus the changes that VASP finds in r²SCAN, since our DFT code can't add it with our PAW files that hold 4f electrons in the core."], "structure": {"cell": {"a": 4.165, "b": 9.944, "c": 12.193}, "sites": [["Ho", "2a", 0, 0, 0], ["Ho", "4i", 0, 0, 0.3233], ["Pt", "4h", 0, 0.2266, 0.5], ["Ga", "2d", 0.5, 0, 0.5], ["Ga", "8l", 0, 0.2799, 0.13], ["Ga", "8l", 0, 0.3754, 0.3317]], "relaxed_in": "r²SCAN", "starting_structure": "a calculated one from the Materials Project"}, "values": {"plasma_frequency_eV": 4.07, "rms_fermi_velocity_1e5_m_per_s": 6.46, "resistivity_times_mean_free_path_1e-16_ohm_m2": 20.5, "lowest_plasma_frequency_eV": 2.86, "highest_plasma_frequency_eV": 4.61, "resistivity_times_mean_free_path_along_best_axis_1e-16_ohm_m2": 15.9, "resistivity_times_mean_free_path_along_worst_axis_1e-16_ohm_m2": 35.0}, "ground_state": {"method": "r²SCAN", "program": "our DFT code", "energy_above_hull_meV_per_atom": 15, "magnetic_order_without_4f_moments": "none"}, "notes_on_the_results": {"notes": ["The plasma frequency is 4.61 eV along a, 4.49 along b and 2.86 along c, with a root mean square of 4.07. On their own k-mesh, these sums have 0.27 states per eV and atom at the Fermi level.", "The resistivity times λ is 15.9 × 10⁻¹⁶ Ω m² along a, 18.3 along b and 35.0 along c, with a harmonic mean of 20.5."]}, "run_times": {"this_property": ["Our DFT code, r²SCAN single point with band energies, 5 runs (14 atoms, 192 k-points): from 17 s (bands at 60 k-points) to 35 s (bands at 320 k-points) on 16 vCPUs (AMD EPYC), summing to 2.0 min.", "BoltzTraP2, band interpolation and Boltzmann transport, 3 runs (14 atoms, 5 bands): from 4 s (60 irreducible k-points) to 6 s (372 irreducible k-points) on 4 vCPUs (AMD EPYC), summing to 15 s.", "Together these used 34 vCPU-minutes."]}}